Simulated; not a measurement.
{"series": "Permittivity and gap: perovskite AZrO₃, as a (111) film at 0% biaxial strain", "what_changes": "A", "about": "These values are gathered from the members' own records, and the series may have further members that aren't given here. A pair of members is compared in the methods that have both. The methods disagree on it if two put it in opposite orders, each by more than any stated margin, and it's otherwise too close to tell if one is within that margin. Signs are counted likewise. A percentage is null where the mean size is within the margin. Agreement between methods doesn't show that they're right.", "quantities": [{"quantity": "1000 over the static permittivity normal to the film", "methods_and_checks": ["DFT in VASP at 0 K, in small ordered cells, from structures that the learned potential PET-MAD proposed. Each functional has its own relaxations. A ferroelectric cell's permittivity is that of one frozen domain. So a dopant or strain that makes it more polar can lower it here, and yet raise it at room temperature, by bringing the Curie point nearer. No such permittivity has a check against measurements. Of the checks against measurements that bear on such cells, r²SCAN+rVV10 passed 2 and missed 1, as the members' records say."], "members": [{"member": "Ba", "note": "Its own record lists a doubt.", "r²SCAN+rVV10": 20.7, "PBEsol": 18.6, "LDA": 20.9}, {"member": "Ca", "r²SCAN+rVV10": 25.7, "PBEsol": 23.0, "LDA": 25.4}, {"member": "Sr", "r²SCAN+rVV10": 28.1, "PBEsol": 25.7, "LDA": 29.0}], "agreement": {"margin": 0.4, "all methods": {"on_each_member's_sign": {"agree": 3, "disagree": 0}, "on_each_pair's_order": {"agree": 3, "disagree": 0}}, "PBEsol against r²SCAN+rVV10": {"on_each_member's_sign": {"agree": 3, "disagree": 0}, "on_each_pair's_order": {"agree": 3, "disagree": 0}, "mean_difference": -2.4, "mean_absolute_difference_as_percent_of_the_mean_size": 9.7, "mean_absolute_difference_in_changes_between_members_as_percent_of_their_mean_size": 8.1}, "LDA against r²SCAN+rVV10": {"on_each_member's_sign": {"agree": 3, "disagree": 0}, "on_each_pair's_order": {"agree": 3, "disagree": 0}, "mean_difference": 0.267, "mean_absolute_difference_as_percent_of_the_mean_size": 1.9, "mean_absolute_difference_in_changes_between_members_as_percent_of_their_mean_size": 16.2}}}, {"quantity": "1000 over the mean static permittivity", "methods_and_checks": ["DFT in VASP at 0 K, in small ordered cells, from structures that the learned potential PET-MAD proposed. Each functional has its own relaxations. A ferroelectric cell's permittivity is that of one frozen domain. So a dopant or strain that makes it more polar can lower it here, and yet raise it at room temperature, by bringing the Curie point nearer. No such permittivity has a check against measurements. Of the checks against measurements that bear on such cells, r²SCAN+rVV10 passed 2 and missed 1, as the members' records say."], "members": [{"member": "Ba", "note": "Its own record lists a doubt.", "r²SCAN+rVV10": 20.5, "PBEsol": 17.9, "LDA": 20.4}, {"member": "Ca", "r²SCAN+rVV10": 25.7, "PBEsol": 22.8, "LDA": 25.4}, {"member": "Sr", "r²SCAN+rVV10": 29.0, "PBEsol": 26.6, "LDA": 29.8}], "agreement": {"margin": 0.4, "all methods": {"on_each_member's_sign": {"agree": 3, "disagree": 0}, "on_each_pair's_order": {"agree": 3, "disagree": 0}}, "PBEsol against r²SCAN+rVV10": {"on_each_member's_sign": {"agree": 3, "disagree": 0}, "on_each_pair's_order": {"agree": 3, "disagree": 0}, "mean_difference": -2.63, "mean_absolute_difference_as_percent_of_the_mean_size": 10.5, "mean_absolute_difference_in_changes_between_members_as_percent_of_their_mean_size": 5.9}, "LDA against r²SCAN+rVV10": {"on_each_member's_sign": {"agree": 3, "disagree": 0}, "on_each_pair's_order": {"agree": 3, "disagree": 0}, "mean_difference": 0.133, "mean_absolute_difference_as_percent_of_the_mean_size": 1.6, "mean_absolute_difference_in_changes_between_members_as_percent_of_their_mean_size": 12.9}}}, {"quantity": "the permittivity between fields of ±1 MV/cm normal to the film", "methods_and_checks": ["DFT in VASP at 0 K, in small ordered cells, from structures that the learned potential PET-MAD proposed. Each functional has its own relaxations. For such cells it has no check against measurements."], "members": [{"member": "Ba", "note": "Its own record lists a doubt.", "r²SCAN+rVV10": 48.6, "PBEsol": 54.7, "LDA": 47.7}, {"member": "Ca", "r²SCAN+rVV10": 39.1, "PBEsol": 43.3, "LDA": 39.8}, {"member": "Sr", "r²SCAN+rVV10": 35.9, "PBEsol": 38.8, "LDA": 33.4}], "agreement": {"margin": 1.4, "all methods": {"on_each_member's_sign": {"agree": 3, "disagree": 0}, "on_each_pair's_order": {"agree": 3, "disagree": 0}}, "PBEsol against r²SCAN+rVV10": {"on_each_member's_sign": {"agree": 3, "disagree": 0}, "on_each_pair's_order": {"agree": 3, "disagree": 0}, "mean_difference": 4.4, "mean_absolute_difference_as_percent_of_the_mean_size": 10.7, "mean_absolute_difference_in_changes_between_members_as_percent_of_their_mean_size": 25.2}, "LDA against r²SCAN+rVV10": {"on_each_member's_sign": {"agree": 3, "disagree": 0}, "on_each_pair's_order": {"agree": 3, "disagree": 0}, "mean_difference": -0.9, "mean_absolute_difference_as_percent_of_the_mean_size": 3.3, "mean_absolute_difference_in_changes_between_members_as_percent_of_their_mean_size": 25.2}}}, {"quantity": "the gap, in eV", "methods_and_checks": ["DFT in VASP at 0 K, in small ordered cells, from structures that the learned potential PET-MAD proposed. Each functional has its own relaxations, but for the hybrids and any G₀W₀, which are on the r²SCAN+rVV10 structures. Of the checks against measurements that bear on such cells, HSE06 passed 1 and missed none, as the members' records say."], "members": [{"member": "Ba", "note": "Its own record lists a doubt.", "r²SCAN+rVV10": 3.74, "PBEsol": 3.25, "LDA": 3.28, "HSE06": 4.75, "dielectric-dependent hybrid": 5.07}, {"member": "Ca", "r²SCAN+rVV10": 4.49, "PBEsol": 3.93, "LDA": 3.95, "HSE06": 5.59, "dielectric-dependent hybrid": 6.0}, {"member": "Sr", "r²SCAN+rVV10": 4.29, "PBEsol": 3.75, "LDA": 3.79, "HSE06": 5.35, "dielectric-dependent hybrid": 5.77}], "agreement": {"margin": 0.02, "all methods": {"on_each_member's_sign": {"agree": 3, "disagree": 0}, "on_each_pair's_order": {"agree": 3, "disagree": 0}}, "PBEsol against r²SCAN+rVV10": {"on_each_member's_sign": {"agree": 3, "disagree": 0}, "on_each_pair's_order": {"agree": 3, "disagree": 0}, "mean_difference": -0.53, "mean_absolute_difference_as_percent_of_the_mean_size": 12.7, "mean_absolute_difference_in_changes_between_members_as_percent_of_their_mean_size": 9.3}, "LDA against r²SCAN+rVV10": {"on_each_member's_sign": {"agree": 3, "disagree": 0}, "on_each_pair's_order": {"agree": 3, "disagree": 0}, "mean_difference": -0.5, "mean_absolute_difference_as_percent_of_the_mean_size": 12.0, "mean_absolute_difference_in_changes_between_members_as_percent_of_their_mean_size": 10.7}, "HSE06 against r²SCAN+rVV10": {"on_each_member's_sign": {"agree": 3, "disagree": 0}, "on_each_pair's_order": {"agree": 3, "disagree": 0}, "mean_difference": 1.06, "mean_absolute_difference_as_percent_of_the_mean_size": 25.3, "mean_absolute_difference_in_changes_between_members_as_percent_of_their_mean_size": 12.0}, "dielectric-dependent hybrid against r²SCAN+rVV10": {"on_each_member's_sign": {"agree": 3, "disagree": 0}, "on_each_pair's_order": {"agree": 3, "disagree": 0}, "mean_difference": 1.44, "mean_absolute_difference_as_percent_of_the_mean_size": 34.5, "mean_absolute_difference_in_changes_between_members_as_percent_of_their_mean_size": 24.0}}}]}